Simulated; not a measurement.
{"material": "amorphous Si₀.₆Y₀.₄O₁.₅₄N₀.₁₇ on 4H-SiC", "family": "amorphous insulators on GaN and silicon carbide", "design": {"channel": "4H-SiC", "host": "Si", "guest": "Y", "share": 0.4, "nitrogen": 0.1}, "what": "one periodic stack of amorphous Si₀.₆Y₀.₄O₁.₅₄N₀.₁₇ and 4H-SiC(0001), with two interfaces", "formula": "Y16C120H24N8O72Si144", "method": "Quenched from the melt with the learned potential PET-MAD, and partly relaxed in r²SCAN with the channel's inner planes held. The barriers use this stack's line-up, HSE06 edges for the channel, and dielectric-dependent PBE0 edges for the vibrating glass. The channel is two mirrored halves, whose backs are capped with hydrogen and face each other across a gap.", "check_against_measurements": {"summary": "Barriers for holes were compared with 18 photoemission values from three groups, mostly of simple oxides on GaN. A change of insulator within one group's values was 0.63 eV off, against 1.03 eV for predicting no change, but among the metal oxides alone it was hardly better than predicting no change. Barriers for electrons failed the same check (1.6 eV off, no better than no change), and oxynitrides, the interface's own dipole and the other properties are unchecked.", "properties": {"barrier for holes": {"bar": "missed, with an error in a change of 0.63 eV, where 0.5 was allowed and predicting no change gives 1.03", "least_change_taken_as_resolved": "0.65 eV"}}, "failed": {"barrier for electrons": "an error in a change of 1.63 eV, against a bar of 0.50 and 1.60 for predicting no change"}}, "known_limit": "Against 12 measured cases on GaN and SiC, ten of this method's conduction edges were within about 0.8 eV, as often high as low. MgO's was about 3 eV too low, and that of an oxide of Al and Ti 1.5 eV too high. So a change in the barrier for electrons between insulators was no better than predicting none.", "caveats": ["By our own rule, a cell is partly crystallised if its cations' strongest Bragg peak is over half a perfect crystal's. Glassy ones have 0.15 to 0.4 of it, and some lie between.", "The hybrid's gaps of these glasses can miss those of real films by about 2 eV either way. Silica's is 9.9 eV against a measured 8.9 (Afanas'ev and Stesmans, 2000), and MgO's barriers on GaN are 2.3 eV for holes and 0.1 for electrons, against a measured 1.2 and 2.8 (Supardan and colleagues, 2019)."], "against_photoemission": "This very pair wasn't compared. In the check's SiO₂ on 4H-SiC, the insulator's conduction edge over the channel's valence edge is 0.13 eV above one group's measured value, and the barrier for holes is 0.88 eV above one group's measured value. Nitrogen moves the valence edge, and this design may miss by another amount.", "quench_ps": 13.8, "partly_crystallised": false, "strongest_bragg_peak_of_the_cations": 0.212, "barriers_ev": {"electrons": 1.275, "holes": 2.425}, "r2scan_gap_at_one_k_point_ev": 2.884, "largest_force_left_ev_angstrom": 0.079, "structure_from_learned_potential": {"lattice_angstrom": [[9.228, 5.328, 0.0], [-9.228, 5.328, 0.0], [0.0, 0.0, 46.551]], "sites_fractional": [["Si", 0.9996, 0.5027, 0.5863], ["Si", 0.1684, 0.8353, 0.5904], ["Si", 0.0014, 0.0015, 0.5874], ["Si", 0.1724, 0.3494, 0.5864], ["Si", 0.3386, 0.6748, 0.5897], ["Si", 0.3315, 0.171, 0.5909], ["Si", 0.503, 0.5037, 0.5884], ["Si", 0.6694, 0.8366, 0.5897], ["Si", 0.4991, 0.004, 0.5877], ["Si", 0.6674, 0.3364, 0.5898], ["Si", 0.8346, 0.6652, 0.5874], ["Si", 0.8452, 0.1761, 0.5891], ["C", 0.1697, 0.6695, 0.5756], ["C", 0.3319, 0.0043, 0.5753], ["C", 0.1669, 0.1735, 0.576], ["C", 0.3405, 0.5101, 0.5745], ["C", 0.5038, 0.8382, 0.5754], ["C", 0.4997, 0.3336, 0.576], ["C", 0.6707, 0.6711, 0.5753], ["C", 0.8353, 0.0039, 0.5759], ["C", 0.6717, 0.1701, 0.5769], ["C", 0.8322, 0.5001, 0.5737], ["C", 0.0019, 0.8345, 0.5756], ["C", 0.0021, 0.3386, 0.5733], ["Si", 0.1678, 0.6675, 0.5348], ["Si", 0.3327, 0.0008, 0.535], ["Si", 0.1671, 0.1679, 0.5348], ["Si", 0.3348, 0.5024, 0.5343], ["Si", 0.5004, 0.8337, 0.5348], ["Si", 0.4997, 0.3327, 0.5352], ["Si", 0.6673, 0.6674, 0.5347], ["Si", 0.8332, 0.0006, 0.5348], ["Si", 0.6676, 0.1674, 0.5352], ["Si", 0.8325, 0.4997, 0.5339], ["Si", 0.0007, 0.8333, 0.5347], ["Si", 0.9998, 0.3338, 0.5336], ["C", 0.1667, 0.5, 0.5212], ["C", 0.3333, 0.8333, 0.5212], ["C", 0.1667, 1.0, 0.5212], ["C", 0.3333, 0.3333, 0.5212], ["C", 0.5, 0.6667, 0.5212], ["C", 0.5, 0.1667, 0.5212], ["C", 0.6667, 0.5, 0.5212], ["C", 0.8333, 0.8333, 0.5212], ["C", 0.6667, 1.0, 0.5212], ["C", 0.8333, 0.3333, 0.5212], ["C", 0.0, 0.6667, 0.5212], ["C", 0.0, 0.1667, 0.5212], ["Si", 0.1667, 0.5, 0.4805], ["Si", 0.3333, 0.8333, 0.4805], ["Si", 0.1667, 1.0, 0.4805], ["Si", 0.3333, 0.3333, 0.4805], ["Si", 0.5, 0.6667, 0.4805], ["Si", 0.5, 0.1667, 0.4805], ["Si", 0.6667, 0.5, 0.4805], ["Si", 0.8333, 0.8333, 0.4805], ["Si", 0.6667, 1.0, 0.4805], ["Si", 0.8333, 0.3333, 0.4805], ["Si", 0.0, 0.6667, 0.4805], ["Si", 0.0, 0.1667, 0.4805], ["C", 0.1667, 0.6667, 0.467], ["C", 0.3333, 0.0, 0.467], ["C", 0.1667, 0.1667, 0.467], ["C", 0.3333, 0.5, 0.467], ["C", 0.5, 0.8333, 0.467], ["C", 0.5, 0.3333, 0.467], ["C", 0.6667, 0.6667, 0.467], ["C", 0.8333, 0.0, 0.467], ["C", 0.6667, 0.1667, 0.467], ["C", 0.8333, 0.5, 0.467], ["C", 0.0, 0.8333, 0.467], ["C", 0.0, 0.3333, 0.467], ["Si", 0.1667, 0.6667, 0.4264], ["Si", 0.3333, 0.0, 0.4264], ["Si", 0.1667, 0.1667, 0.4264], ["Si", 0.3333, 0.5, 0.4264], ["Si", 0.5, 0.8333, 0.4264], ["Si", 0.5, 0.3333, 0.4264], ["Si", 0.6667, 0.6667, 0.4264], ["Si", 0.8333, 0.0, 0.4264], ["Si", 0.6667, 0.1667, 0.4264], ["Si", 0.8333, 0.5, 0.4264], ["Si", 0.0, 0.8333, 0.4264], ["Si", 0.0, 0.3333, 0.4264], ["C", 1.0, 0.5, 0.413], ["C", 0.1667, 0.8333, 0.413], ["C", 0.0, 0.0, 0.413], ["C", 0.1667, 0.3333, 0.413], ["C", 0.3333, 0.6667, 0.413], ["C", 0.3333, 0.1667, 0.413], ["C", 0.5, 0.5, 0.413], ["C", 0.6667, 0.8333, 0.413], ["C", 0.5, 1.0, 0.413], ["C", 0.6667, 0.3333, 0.413], ["C", 0.8333, 0.6667, 0.413], ["C", 0.8333, 0.1667, 0.413], ["Si", 1.0, 0.5, 0.3723], ["Si", 0.1667, 0.8333, 0.3723], ["Si", 0.0, 0.0, 0.3723], ["Si", 0.1667, 0.3333, 0.3723], ["Si", 0.3333, 0.6667, 0.3723], ["Si", 0.3333, 0.1667, 0.3723], ["Si", 0.5, 0.5, 0.3723], ["Si", 0.6667, 0.8333, 0.3723], ["Si", 0.5, 1.0, 0.3723], ["Si", 0.6667, 0.3333, 0.3723], ["Si", 0.8333, 0.6667, 0.3723], ["Si", 0.8333, 0.1667, 0.3723], ["C", 0.1667, 0.6667, 0.3588], ["C", 0.3333, 0.0, 0.3588], ["C", 0.1667, 0.1667, 0.3588], ["C", 0.3333, 0.5, 0.3588], ["C", 0.5, 0.8333, 0.3588], ["C", 0.5, 0.3333, 0.3588], ["C", 0.6667, 0.6667, 0.3588], ["C", 0.8333, 0.0, 0.3588], ["C", 0.6667, 0.1667, 0.3588], ["C", 0.8333, 0.5, 0.3588], ["C", 0.0, 0.8333, 0.3588], ["C", 0.0, 0.3333, 0.3588], ["H", 0.1667, 0.6667, 0.3358], ["H", 0.3333, 0.0, 0.3358], ["H", 0.1667, 0.1667, 0.3358], ["H", 0.3333, 0.5, 0.3358], ["H", 0.5, 0.8333, 0.3358], ["H", 0.5, 0.3333, 0.3358], ["H", 0.6667, 0.6667, 0.3358], ["H", 0.8333, 0.0, 0.3358], ["H", 0.6667, 0.1667, 0.3358], ["H", 0.8333, 0.5, 0.3358], ["H", 0.0, 0.8333, 0.3358], ["H", 0.0, 0.3333, 0.3358], ["Si", 0.9997, 0.5018, 0.0006], ["Si", 0.1654, 0.8334, 0.001], ["Si", 1.0, 0.0034, 0.0006], ["Si", 0.1641, 0.3352, 0.0002], ["Si", 0.3314, 0.6671, 0.0006], ["Si", 0.3362, 0.1675, 0.0014], ["Si", 0.4971, 0.504, 0.9955], ["Si", 0.6712, 0.8392, 0.9985], ["Si", 0.4957, 0.0017, 0.9998], ["Si", 0.6608, 0.3329, 0.9994], ["Si", 0.8347, 0.67, 0.999], ["Si", 0.8329, 0.1689, 0.0013], ["C", 0.166, 0.6675, 0.0147], ["C", 0.3313, 0.9991, 0.0144], ["C", 0.1679, 0.1681, 0.0134], ["C", 0.3333, 0.5023, 0.0129], ["C", 0.5012, 0.8357, 0.0116], ["C", 0.4997, 0.3385, 0.0132], ["C", 0.6657, 0.6696, 0.0116], ["C", 0.8331, 0.0019, 0.0144], ["C", 0.664, 0.1679, 0.013], ["C", 0.8305, 0.4993, 0.0124], ["C", 0.0002, 0.8361, 0.0132], ["C", 0.9977, 0.3353, 0.014], ["Si", 0.1666, 0.6664, 0.0546], ["Si", 0.333, 0.9997, 0.0546], ["Si", 0.167, 0.1669, 0.0541], ["Si", 0.334, 0.5005, 0.0536], ["Si", 0.5006, 0.8337, 0.0536], ["Si", 0.5003, 0.3353, 0.0537], ["Si", 0.666, 0.667, 0.053], ["Si", 0.8331, 0.9997, 0.0544], ["Si", 0.666, 0.1671, 0.054], ["Si", 0.8322, 0.4995, 0.0537], ["Si", 0.9999, 0.8339, 0.054], ["Si", 0.9997, 0.3339, 0.0543], ["C", 0.1667, 0.5, 0.0675], ["C", 0.3333, 0.8333, 0.0675], ["C", 0.1667, 1.0, 0.0675], ["C", 0.3333, 0.3333, 0.0675], ["C", 0.5, 0.6667, 0.0675], ["C", 0.5, 0.1667, 0.0675], ["C", 0.6667, 0.5, 0.0675], ["C", 0.8333, 0.8333, 0.0675], ["C", 0.6667, 1.0, 0.0675], ["C", 0.8333, 0.3333, 0.0675], ["C", 0.0, 0.6667, 0.0675], ["C", 0.0, 0.1667, 0.0675], ["Si", 0.1667, 0.5, 0.1082], ["Si", 0.3333, 0.8333, 0.1082], ["Si", 0.1667, 1.0, 0.1082], ["Si", 0.3333, 0.3333, 0.1082], ["Si", 0.5, 0.6667, 0.1082], ["Si", 0.5, 0.1667, 0.1082], ["Si", 0.6667, 0.5, 0.1082], ["Si", 0.8333, 0.8333, 0.1082], ["Si", 0.6667, 1.0, 0.1082], ["Si", 0.8333, 0.3333, 0.1082], ["Si", 0.0, 0.6667, 0.1082], ["Si", 0.0, 0.1667, 0.1082], ["C", 0.1667, 0.6667, 0.1217], ["C", 0.3333, 0.0, 0.1217], ["C", 0.1667, 0.1667, 0.1217], ["C", 0.3333, 0.5, 0.1217], ["C", 0.5, 0.8333, 0.1217], ["C", 0.5, 0.3333, 0.1217], ["C", 0.6667, 0.6667, 0.1217], ["C", 0.8333, 0.0, 0.1217], ["C", 0.6667, 0.1667, 0.1217], ["C", 0.8333, 0.5, 0.1217], ["C", 0.0, 0.8333, 0.1217], ["C", 0.0, 0.3333, 0.1217], ["Si", 0.1667, 0.6667, 0.1623], ["Si", 0.3333, 0.0, 0.1623], ["Si", 0.1667, 0.1667, 0.1623], ["Si", 0.3333, 0.5, 0.1623], ["Si", 0.5, 0.8333, 0.1623], ["Si", 0.5, 0.3333, 0.1623], ["Si", 0.6667, 0.6667, 0.1623], ["Si", 0.8333, 0.0, 0.1623], ["Si", 0.6667, 0.1667, 0.1623], ["Si", 0.8333, 0.5, 0.1623], ["Si", 0.0, 0.8333, 0.1623], ["Si", 0.0, 0.3333, 0.1623], ["C", 1.0, 0.5, 0.1757], ["C", 0.1667, 0.8333, 0.1757], ["C", 0.0, 0.0, 0.1757], ["C", 0.1667, 0.3333, 0.1757], ["C", 0.3333, 0.6667, 0.1757], ["C", 0.3333, 0.1667, 0.1757], ["C", 0.5, 0.5, 0.1757], ["C", 0.6667, 0.8333, 0.1757], ["C", 0.5, 1.0, 0.1757], ["C", 0.6667, 0.3333, 0.1757], ["C", 0.8333, 0.6667, 0.1757], ["C", 0.8333, 0.1667, 0.1757], ["Si", 1.0, 0.5, 0.2164], ["Si", 0.1667, 0.8333, 0.2164], ["Si", 0.0, 0.0, 0.2164], ["Si", 0.1667, 0.3333, 0.2164], ["Si", 0.3333, 0.6667, 0.2164], ["Si", 0.3333, 0.1667, 0.2164], ["Si", 0.5, 0.5, 0.2164], ["Si", 0.6667, 0.8333, 0.2164], ["Si", 0.5, 1.0, 0.2164], ["Si", 0.6667, 0.3333, 0.2164], ["Si", 0.8333, 0.6667, 0.2164], ["Si", 0.8333, 0.1667, 0.2164], ["C", 0.1667, 0.6667, 0.2299], ["C", 0.3333, 0.0, 0.2299], ["C", 0.1667, 0.1667, 0.2299], ["C", 0.3333, 0.5, 0.2299], ["C", 0.5, 0.8333, 0.2299], ["C", 0.5, 0.3333, 0.2299], ["C", 0.6667, 0.6667, 0.2299], ["C", 0.8333, 0.0, 0.2299], ["C", 0.6667, 0.1667, 0.2299], ["C", 0.8333, 0.5, 0.2299], ["C", 0.0, 0.8333, 0.2299], ["C", 0.0, 0.3333, 0.2299], ["H", 0.1667, 0.6667, 0.2529], ["H", 0.3333, 0.0, 0.2529], ["H", 0.1667, 0.1667, 0.2529], ["H", 0.3333, 0.5, 0.2529], ["H", 0.5, 0.8333, 0.2529], ["H", 0.5, 0.3333, 0.2529], ["H", 0.6667, 0.6667, 0.2529], ["H", 0.8333, 0.0, 0.2529], ["H", 0.6667, 0.1667, 0.2529], ["H", 0.8333, 0.5, 0.2529], ["H", 0.0, 0.8333, 0.2529], ["H", 0.0, 0.3333, 0.2529], ["O", 0.155, 0.3307, 0.9662], ["Si", 0.1588, 0.6686, 0.9526], ["O", 0.3943, 0.3548, 0.7339], ["O", 0.598, 0.8422, 0.6859], ["N", 0.3137, 0.1698, 0.628], ["O", 0.8199, 0.0182, 0.8122], ["O", 0.6227, 0.3192, 0.7082], ["O", 0.6959, 0.8716, 0.9621], ["O", 0.1329, 0.3072, 0.9065], ["O", 0.7555, 0.6536, 0.8946], ["O", 0.0263, 0.3961, 0.6711], ["N", 0.6615, 0.3736, 0.8918], ["Y", 0.2213, 0.3706, 0.861], ["Si", 0.8469, 0.0224, 0.952], ["Y", 0.406, 0.7255, 0.916], ["N", 0.5835, 0.3891, 0.794], ["O", 0.9906, 0.5871, 0.8051], ["O", 0.8744, 0.0565, 0.9179], ["Si", 0.9635, 0.2071, 0.8993], ["Si", 0.1517, 0.1048, 0.6435], ["O", 0.7928, 0.7862, 0.6761], ["Si", 0.3398, 0.7183, 0.7408], ["N", 0.6804, 0.3482, 0.6267], ["Y", 0.8226, 0.0047, 0.6586], ["O", 0.4833, 0.0137, 0.9647], ["O", 0.4029, 0.3903, 0.8924], ["Si", 0.6627, 0.2139, 0.7269], ["Y", 0.2026, 0.1733, 0.7106], ["Si", 0.8373, 0.4898, 0.6372], ["N", 0.2305, 0.626, 0.7705], ["Y", 0.2425, 0.4163, 0.7732], ["O", 0.1165, 0.0119, 0.6726], ["Si", 0.0944, 0.6646, 0.7761], ["O", 0.3523, 0.4134, 0.8184], ["O", 0.0757, 0.0379, 0.7948], ["O", 0.6152, 0.1547, 0.8106], ["O", 0.6015, 0.6333, 0.8026], ["O", 0.402, 0.1823, 0.8612], ["O", 0.1657, 0.0356, 0.745], ["Y", 0.7286, 0.8182, 0.7231], ["O", 0.6718, 0.099, 0.6643], ["N", 0.1758, 0.8285, 0.6271], ["O", 0.1642, 0.8134, 0.9657], ["O", 0.612, 0.5012, 0.8479], ["Si", 0.9258, 0.183, 0.7311], ["O", 0.0907, 0.2088, 0.6575], ["O", 0.1923, 0.6756, 0.9192], ["O", 0.6779, 0.8404, 0.6249], ["O", 0.1191, 0.7773, 0.6967], ["O", 0.9766, 0.4871, 0.6215], ["Si", 0.2846, 0.9086, 0.7024], ["Si", 0.5373, 0.2175, 0.7888], ["O", 0.8345, 0.1558, 0.9661], ["Si", 0.4704, 0.2853, 0.8885], ["O", 0.6059, 0.2092, 0.7583], ["O", 0.3582, 0.0999, 0.7903], ["Si", 0.5283, 0.4733, 0.8171], ["Si", 0.0306, 0.581, 0.8393], ["O", 0.4543, 0.8173, 0.8274], ["O", 0.8416, 0.2784, 0.7261], ["O", 0.8793, 0.5414, 0.67], ["Y", 0.9884, 0.7831, 0.6609], ["Y", 0.619, 0.8319, 0.7927], ["O", 0.8943, 0.198, 0.6244], ["Si", 0.3491, 0.7398, 0.8549], ["O", 0.045, 0.439, 0.844], ["Si", 0.5041, 0.1585, 0.9466], ["N", 0.4909, 0.503, 0.9586], ["Si", 0.044, 0.3238, 0.6433], ["Si", 0.5597, 0.9701, 0.6847], ["O", 0.0445, 0.2656, 0.7977], ["Si", 0.711, 0.2413, 0.8967], ["Y", 0.8525, 0.2227, 0.8329], ["O", 0.5105, 0.7682, 0.7486], ["O", 0.0195, 0.5235, 0.9652], ["Y", 0.0366, 0.5352, 0.7059], ["O", 0.881, 0.3018, 0.9028], ["O", 0.8441, 0.6713, 0.9647], ["O", 0.1892, 0.7206, 0.8465], ["O", 0.3552, 0.1632, 0.9664], ["O", 0.5926, 0.0489, 0.7162], ["O", 0.9829, 0.0099, 0.9652], ["O", 0.4749, 0.9947, 0.6228], ["Si", 0.9583, 0.0916, 0.7905], ["O", 0.313, 0.6748, 0.9647], ["O", 0.9749, 0.1775, 0.8651], ["Y", 0.5641, 0.6462, 0.658], ["O", 0.9692, 0.602, 0.751], ["O", 0.4182, 0.1925, 0.9191], ["O", 0.2688, 0.6087, 0.714], ["O", 0.8428, 0.6422, 0.6229], ["O", 0.1741, 0.3973, 0.62], ["O", 0.4991, 0.4297, 0.6811], ["Y", 0.2957, 0.3088, 0.938], ["Y", 0.5076, 0.2085, 0.6586], ["N", 0.3842, 0.897, 0.6735], ["O", 0.8711, 0.0824, 0.7599], ["O", 0.0048, 0.9949, 0.6235], ["O", 0.3299, 0.8646, 0.733], ["O", 0.0972, 0.2958, 0.7346], ["O", 0.6377, 0.3143, 0.9628], ["O", 0.3528, 0.709, 0.6256], ["O", 0.6105, 0.1365, 0.9219], ["O", 0.7908, 0.8079, 0.7658], ["O", 0.893, 0.0638, 0.7062], ["Si", 0.7388, 0.5369, 0.8715], ["O", 0.418, 0.8661, 0.8799], ["Y", 0.689, 0.5371, 0.9355], ["Y", 0.7675, 0.5999, 0.7721], ["Si", 0.1899, 0.0023, 0.7771], ["O", 0.3418, 0.6039, 0.8718], ["O", 0.6651, 0.5755, 0.7283], ["O", 0.1465, 0.8355, 0.7826], ["Y", 0.4676, 0.0376, 0.8456], ["Si", 0.5411, 0.4225, 0.7145], ["O", 0.5029, 0.5139, 0.6225], ["Si", 0.3351, 0.8482, 0.6382], ["O", 0.6802, 0.1546, 0.8661], ["O", 0.3479, 0.0837, 0.6999], ["O", 0.8902, 0.5674, 0.856]]}, "structure_after_r2scan": {"lattice_angstrom": [[9.228, 5.328, 0.0], [-9.228, 5.328, 0.0], [0.0, 0.0, 46.551]], "sites_fractional": [["Si", 0.0002, 0.5004, 0.5864], ["Si", 0.1708, 0.8318, 0.5904], ["Si", 0.0028, 0.9982, 0.5877], ["Si", 0.1715, 0.345, 0.5867], ["Si", 0.3381, 0.6698, 0.5889], ["Si", 0.3336, 0.1687, 0.5907], ["Si", 0.5011, 0.4998, 0.5883], ["Si", 0.6706, 0.8322, 0.5902], ["Si", 0.4999, 0.9999, 0.5879], ["Si", 0.6676, 0.3323, 0.5897], ["Si", 0.8334, 0.6618, 0.5876], ["Si", 0.8452, 0.1714, 0.5891], ["C", 0.1695, 0.6663, 0.5752], ["C", 0.3339, 0.0018, 0.5753], ["C", 0.1675, 0.1704, 0.5761], ["C", 0.3388, 0.5054, 0.5743], ["C", 0.5051, 0.8352, 0.5755], ["C", 0.5008, 0.3316, 0.5758], ["C", 0.6698, 0.6673, 0.5753], ["C", 0.8363, 0.0003, 0.5762], ["C", 0.6717, 0.1661, 0.577], ["C", 0.8326, 0.498, 0.5739], ["C", 0.0022, 0.8311, 0.576], ["C", 0.0017, 0.3356, 0.5735], ["Si", 0.1675, 0.6668, 0.5347], ["Si", 0.333, 0.0004, 0.535], ["Si", 0.1671, 0.1674, 0.5349], ["Si", 0.3343, 0.5015, 0.5342], ["Si", 0.501, 0.8333, 0.5349], ["Si", 0.5, 0.3324, 0.5351], ["Si", 0.6672, 0.6668, 0.5348], ["Si", 0.8333, 0.9999, 0.5349], ["Si", 0.6677, 0.1665, 0.5352], ["Si", 0.8324, 0.4993, 0.534], ["Si", 0.0006, 0.8325, 0.5348], ["Si", 0.9998, 0.3334, 0.5338], ["C", 0.1667, 0.5, 0.5212], ["C", 0.3333, 0.8333, 0.5212], ["C", 0.1667, 1.0, 0.5212], ["C", 0.3333, 0.3333, 0.5212], ["C", 0.5, 0.6667, 0.5212], ["C", 0.5, 0.1667, 0.5212], ["C", 0.6667, 0.5, 0.5212], ["C", 0.8333, 0.8333, 0.5212], ["C", 0.6667, 1.0, 0.5212], ["C", 0.8333, 0.3333, 0.5212], ["C", 0.0, 0.6667, 0.5212], ["C", 0.0, 0.1667, 0.5212], ["Si", 0.1667, 0.5, 0.4805], ["Si", 0.3333, 0.8333, 0.4805], ["Si", 0.1667, 1.0, 0.4805], ["Si", 0.3333, 0.3333, 0.4805], ["Si", 0.5, 0.6667, 0.4805], ["Si", 0.5, 0.1667, 0.4805], ["Si", 0.6667, 0.5, 0.4805], ["Si", 0.8333, 0.8333, 0.4805], ["Si", 0.6667, 1.0, 0.4805], ["Si", 0.8333, 0.3333, 0.4805], ["Si", 0.0, 0.6667, 0.4805], ["Si", 0.0, 0.1667, 0.4805], ["C", 0.1667, 0.6667, 0.467], ["C", 0.3333, 0.0, 0.467], ["C", 0.1667, 0.1667, 0.467], ["C", 0.3333, 0.5, 0.467], ["C", 0.5, 0.8333, 0.467], ["C", 0.5, 0.3333, 0.467], ["C", 0.6667, 0.6667, 0.467], ["C", 0.8333, 0.0, 0.467], ["C", 0.6667, 0.1667, 0.467], ["C", 0.8333, 0.5, 0.467], ["C", 0.0, 0.8333, 0.467], ["C", 0.0, 0.3333, 0.467], ["Si", 0.1667, 0.6667, 0.4264], ["Si", 0.3333, 0.0, 0.4264], ["Si", 0.1667, 0.1667, 0.4264], ["Si", 0.3333, 0.5, 0.4264], ["Si", 0.5, 0.8333, 0.4264], ["Si", 0.5, 0.3333, 0.4264], ["Si", 0.6667, 0.6667, 0.4264], ["Si", 0.8333, 0.0, 0.4264], ["Si", 0.6667, 0.1667, 0.4264], ["Si", 0.8333, 0.5, 0.4264], ["Si", 0.0, 0.8333, 0.4264], ["Si", 0.0, 0.3333, 0.4264], ["C", 1.0, 0.5, 0.413], ["C", 0.1667, 0.8333, 0.413], ["C", 0.0, 0.0, 0.413], ["C", 0.1667, 0.3333, 0.413], ["C", 0.3333, 0.6667, 0.413], ["C", 0.3333, 0.1667, 0.413], ["C", 0.5, 0.5, 0.413], ["C", 0.6667, 0.8333, 0.413], ["C", 0.5, 1.0, 0.413], ["C", 0.6667, 0.3333, 0.413], ["C", 0.8333, 0.6667, 0.413], ["C", 0.8333, 0.1667, 0.413], ["Si", 1.0, 0.5, 0.3723], ["Si", 0.1667, 0.8333, 0.3723], ["Si", 0.0, 0.0, 0.3723], ["Si", 0.1667, 0.3333, 0.3723], ["Si", 0.3333, 0.6667, 0.3723], ["Si", 0.3333, 0.1667, 0.3723], ["Si", 0.5, 0.5, 0.3723], ["Si", 0.6667, 0.8333, 0.3723], ["Si", 0.5, 1.0, 0.3723], ["Si", 0.6667, 0.3333, 0.3723], ["Si", 0.8333, 0.6667, 0.3723], ["Si", 0.8333, 0.1667, 0.3723], ["C", 0.1667, 0.6667, 0.3588], ["C", 0.3333, 0.0, 0.3588], ["C", 0.1667, 0.1667, 0.3588], ["C", 0.3333, 0.5, 0.3588], ["C", 0.5, 0.8333, 0.3588], ["C", 0.5, 0.3333, 0.3588], ["C", 0.6667, 0.6667, 0.3588], ["C", 0.8333, 0.0, 0.3588], ["C", 0.6667, 0.1667, 0.3588], ["C", 0.8333, 0.5, 0.3588], ["C", 0.0, 0.8333, 0.3588], ["C", 0.0, 0.3333, 0.3588], ["H", 0.1667, 0.6667, 0.3358], ["H", 0.3333, 0.0, 0.3358], ["H", 0.1667, 0.1667, 0.3358], ["H", 0.3333, 0.5, 0.3358], ["H", 0.5, 0.8333, 0.3358], ["H", 0.5, 0.3333, 0.3358], ["H", 0.6667, 0.6667, 0.3358], ["H", 0.8333, 0.0, 0.3358], ["H", 0.6667, 0.1667, 0.3358], ["H", 0.8333, 0.5, 0.3358], ["H", 0.0, 0.8333, 0.3358], ["H", 0.0, 0.3333, 0.3358], ["Si", 0.9974, 0.4989, 0.001], ["Si", 0.1634, 0.8307, 0.001], ["Si", 0.9977, 0.0004, 0.0007], ["Si", 0.163, 0.3333, 0.0001], ["Si", 0.3292, 0.6646, 0.0009], ["Si", 0.3341, 0.1638, 0.0018], ["Si", 0.4942, 0.4998, 0.9952], ["Si", 0.6677, 0.8348, 0.9995], ["Si", 0.4943, 0.9986, 0.0006], ["Si", 0.6591, 0.3292, 0.9996], ["Si", 0.8311, 0.6661, 0.9988], ["Si", 0.8313, 0.1657, 0.0014], ["C", 0.1642, 0.6652, 0.0148], ["C", 0.3292, 0.9959, 0.0147], ["C", 0.166, 0.1656, 0.0133], ["C", 0.3319, 0.5003, 0.0128], ["C", 0.4987, 0.8326, 0.0122], ["C", 0.4981, 0.3355, 0.0131], ["C", 0.6631, 0.6657, 0.0117], ["C", 0.8313, 0.9992, 0.0147], ["C", 0.6632, 0.1654, 0.0133], ["C", 0.8284, 0.4967, 0.0125], ["C", 0.9978, 0.833, 0.013], ["C", 0.9964, 0.3326, 0.0139], ["Si", 0.1663, 0.6661, 0.0546], ["Si", 0.3323, 0.9989, 0.0546], ["Si", 0.1667, 0.1664, 0.054], ["Si", 0.3338, 0.5001, 0.0535], ["Si", 0.5, 0.833, 0.0537], ["Si", 0.5001, 0.3349, 0.0536], ["Si", 0.6654, 0.666, 0.053], ["Si", 0.8329, 0.9994, 0.0545], ["Si", 0.666, 0.1668, 0.054], ["Si", 0.8317, 0.4988, 0.0536], ["Si", 0.9995, 0.8334, 0.0539], ["Si", 0.9995, 0.3334, 0.0542], ["C", 0.1667, 0.5, 0.0675], ["C", 0.3333, 0.8333, 0.0675], ["C", 0.1667, 1.0, 0.0675], ["C", 0.3333, 0.3333, 0.0675], ["C", 0.5, 0.6667, 0.0675], ["C", 0.5, 0.1667, 0.0675], ["C", 0.6667, 0.5, 0.0675], ["C", 0.8333, 0.8333, 0.0675], ["C", 0.6667, 1.0, 0.0675], ["C", 0.8333, 0.3333, 0.0675], ["C", 0.0, 0.6667, 0.0675], ["C", 0.0, 0.1667, 0.0675], ["Si", 0.1667, 0.5, 0.1082], ["Si", 0.3333, 0.8333, 0.1082], ["Si", 0.1667, 1.0, 0.1082], ["Si", 0.3333, 0.3333, 0.1082], ["Si", 0.5, 0.6667, 0.1082], ["Si", 0.5, 0.1667, 0.1082], ["Si", 0.6667, 0.5, 0.1082], ["Si", 0.8333, 0.8333, 0.1082], ["Si", 0.6667, 1.0, 0.1082], ["Si", 0.8333, 0.3333, 0.1082], ["Si", 0.0, 0.6667, 0.1082], ["Si", 0.0, 0.1667, 0.1082], ["C", 0.1667, 0.6667, 0.1217], ["C", 0.3333, 0.0, 0.1217], ["C", 0.1667, 0.1667, 0.1217], ["C", 0.3333, 0.5, 0.1217], ["C", 0.5, 0.8333, 0.1217], ["C", 0.5, 0.3333, 0.1217], ["C", 0.6667, 0.6667, 0.1217], ["C", 0.8333, 0.0, 0.1217], ["C", 0.6667, 0.1667, 0.1217], ["C", 0.8333, 0.5, 0.1217], ["C", 0.0, 0.8333, 0.1217], ["C", 0.0, 0.3333, 0.1217], ["Si", 0.1667, 0.6667, 0.1623], ["Si", 0.3333, 0.0, 0.1623], ["Si", 0.1667, 0.1667, 0.1623], ["Si", 0.3333, 0.5, 0.1623], ["Si", 0.5, 0.8333, 0.1623], ["Si", 0.5, 0.3333, 0.1623], ["Si", 0.6667, 0.6667, 0.1623], ["Si", 0.8333, 0.0, 0.1623], ["Si", 0.6667, 0.1667, 0.1623], ["Si", 0.8333, 0.5, 0.1623], ["Si", 0.0, 0.8333, 0.1623], ["Si", 0.0, 0.3333, 0.1623], ["C", 1.0, 0.5, 0.1757], ["C", 0.1667, 0.8333, 0.1757], ["C", 0.0, 0.0, 0.1757], ["C", 0.1667, 0.3333, 0.1757], ["C", 0.3333, 0.6667, 0.1757], ["C", 0.3333, 0.1667, 0.1757], ["C", 0.5, 0.5, 0.1757], ["C", 0.6667, 0.8333, 0.1757], ["C", 0.5, 1.0, 0.1757], ["C", 0.6667, 0.3333, 0.1757], ["C", 0.8333, 0.6667, 0.1757], ["C", 0.8333, 0.1667, 0.1757], ["Si", 1.0, 0.5, 0.2164], ["Si", 0.1667, 0.8333, 0.2164], ["Si", 0.0, 0.0, 0.2164], ["Si", 0.1667, 0.3333, 0.2164], ["Si", 0.3333, 0.6667, 0.2164], ["Si", 0.3333, 0.1667, 0.2164], ["Si", 0.5, 0.5, 0.2164], ["Si", 0.6667, 0.8333, 0.2164], ["Si", 0.5, 1.0, 0.2164], ["Si", 0.6667, 0.3333, 0.2164], ["Si", 0.8333, 0.6667, 0.2164], ["Si", 0.8333, 0.1667, 0.2164], ["C", 0.1667, 0.6667, 0.2299], ["C", 0.3333, 0.0, 0.2299], ["C", 0.1667, 0.1667, 0.2299], ["C", 0.3333, 0.5, 0.2299], ["C", 0.5, 0.8333, 0.2299], ["C", 0.5, 0.3333, 0.2299], ["C", 0.6667, 0.6667, 0.2299], ["C", 0.8333, 0.0, 0.2299], ["C", 0.6667, 0.1667, 0.2299], ["C", 0.8333, 0.5, 0.2299], ["C", 0.0, 0.8333, 0.2299], ["C", 0.0, 0.3333, 0.2299], ["H", 0.1667, 0.6667, 0.2529], ["H", 0.3333, 0.0, 0.2529], ["H", 0.1667, 0.1667, 0.2529], ["H", 0.3333, 0.5, 0.2529], ["H", 0.5, 0.8333, 0.2529], ["H", 0.5, 0.3333, 0.2529], ["H", 0.6667, 0.6667, 0.2529], ["H", 0.8333, 0.0, 0.2529], ["H", 0.6667, 0.1667, 0.2529], ["H", 0.8333, 0.5, 0.2529], ["H", 0.0, 0.8333, 0.2529], ["H", 0.0, 0.3333, 0.2529], ["O", 0.1578, 0.3303, 0.966], ["Si", 0.1542, 0.6634, 0.9529], ["O", 0.4151, 0.3234, 0.7312], ["O", 0.5999, 0.8084, 0.6868], ["N", 0.3211, 0.1662, 0.6278], ["O", 0.8015, 0.969, 0.8118], ["O", 0.6414, 0.29, 0.7078], ["O", 0.6898, 0.8627, 0.9635], ["O", 0.1143, 0.2703, 0.9073], ["O", 0.7393, 0.6282, 0.8926], ["O", 0.0126, 0.3743, 0.671], ["N", 0.6468, 0.3493, 0.8885], ["Y", 0.198, 0.3282, 0.8618], ["Si", 0.8377, 0.011, 0.9528], ["Y", 0.3874, 0.6875, 0.9163], ["N", 0.5756, 0.3496, 0.7959], ["O", 0.9767, 0.5477, 0.8039], ["O", 0.851, 0.0302, 0.9183], ["Si", 0.945, 0.1773, 0.8993], ["Si", 0.1607, 0.101, 0.6436], ["O", 0.8148, 0.7831, 0.6776], ["Si", 0.3334, 0.6854, 0.7413], ["N", 0.6807, 0.3385, 0.6267], ["Y", 0.8318, 0.9917, 0.6592], ["O", 0.4824, 0.0088, 0.9656], ["O", 0.3861, 0.3586, 0.891], ["Si", 0.6672, 0.1784, 0.7277], ["Y", 0.2149, 0.1483, 0.7126], ["Si", 0.8349, 0.4827, 0.6372], ["N", 0.2291, 0.5977, 0.772], ["Y", 0.2389, 0.3888, 0.7783], ["O", 0.134, 0.0076, 0.6724], ["Si", 0.0893, 0.6303, 0.7763], ["O", 0.3214, 0.3328, 0.8226], ["O", 0.0654, 0.9943, 0.7961], ["O", 0.6032, 0.1109, 0.8105], ["O", 0.4923, 0.5444, 0.7951], ["O", 0.3883, 0.1425, 0.8623], ["O", 0.1615, 0.9998, 0.7458], ["Y", 0.7358, 0.7965, 0.7251], ["O", 0.6725, 0.0687, 0.6656], ["N", 0.182, 0.8241, 0.6271], ["O", 0.1614, 0.8091, 0.9657], ["O", 0.6055, 0.4997, 0.8438], ["Si", 0.9336, 0.1504, 0.7331], ["O", 0.0932, 0.1985, 0.6579], ["O", 0.1816, 0.6599, 0.9195], ["O", 0.6851, 0.8302, 0.6254], ["O", 0.1215, 0.7607, 0.6968], ["O", 0.9775, 0.489, 0.6217], ["Si", 0.2897, 0.8835, 0.7031], ["Si", 0.5295, 0.1786, 0.789], ["O", 0.8313, 0.1487, 0.9663], ["Si", 0.456, 0.2554, 0.8881], ["O", 0.6046, 0.1815, 0.7584], ["O", 0.3509, 0.0621, 0.791], ["Si", 0.4967, 0.4222, 0.8162], ["Si", 0.0111, 0.5424, 0.8384], ["O", 0.4378, 0.7747, 0.8282], ["O", 0.8452, 0.2416, 0.7299], ["O", 0.8771, 0.5341, 0.6699], ["Y", 0.0024, 0.7777, 0.6604], ["Y", 0.5903, 0.7744, 0.7931], ["O", 0.8935, 0.1877, 0.6246], ["Si", 0.3293, 0.6998, 0.8552], ["O", 0.021, 0.3981, 0.8432], ["Si", 0.5023, 0.1499, 0.9472], ["N", 0.4858, 0.4935, 0.9579], ["Si", 0.0423, 0.3091, 0.6435], ["Si", 0.5601, 0.9357, 0.6853], ["O", 0.0264, 0.2188, 0.7992], ["Si", 0.7003, 0.2209, 0.8953], ["Y", 0.8338, 0.1761, 0.8322], ["O", 0.5055, 0.7366, 0.748], ["O", 0.0155, 0.519, 0.9657], ["Y", 0.029, 0.5179, 0.705], ["O", 0.871, 0.2806, 0.9013], ["O", 0.8337, 0.6618, 0.9644], ["O", 0.1703, 0.6802, 0.8463], ["O", 0.3519, 0.1564, 0.9669], ["O", 0.5956, 0.0125, 0.7173], ["O", 0.979, 0.0055, 0.9653], ["O", 0.477, 0.9879, 0.6235], ["Si", 0.9457, 0.0446, 0.7917], ["O", 0.3092, 0.6705, 0.9649], ["O", 0.9547, 0.1393, 0.8658], ["Y", 0.599, 0.629, 0.6574], ["O", 0.9681, 0.5693, 0.7503], ["O", 0.4117, 0.1758, 0.9198], ["O", 0.253, 0.5763, 0.7149], ["O", 0.834, 0.6357, 0.6238], ["O", 0.1717, 0.3886, 0.6206], ["O", 0.5246, 0.4043, 0.6786], ["Y", 0.2871, 0.2904, 0.9383], ["Y", 0.5132, 0.1851, 0.6576], ["N", 0.3857, 0.868, 0.6738], ["O", 0.8699, 0.0306, 0.7594], ["O", 0.0111, 0.9897, 0.624], ["O", 0.3275, 0.8344, 0.7338], ["O", 0.1041, 0.259, 0.7387], ["O", 0.6348, 0.3081, 0.963], ["O", 0.3513, 0.6991, 0.6244], ["O", 0.6076, 0.1282, 0.9224], ["O", 0.7625, 0.7449, 0.77], ["O", 0.9012, 0.0404, 0.7066], ["Si", 0.722, 0.5138, 0.8689], ["O", 0.4024, 0.8277, 0.8799], ["Y", 0.6841, 0.5251, 0.9349], ["Y", 0.7585, 0.5467, 0.7706], ["Si", 0.1825, 0.965, 0.778], ["O", 0.3174, 0.5629, 0.8724], ["O", 0.6808, 0.5491, 0.7259], ["O", 0.1392, 0.7988, 0.7836], ["Y", 0.4523, 0.9994, 0.8459], ["Si", 0.5606, 0.3943, 0.712], ["O", 0.4958, 0.5057, 0.6223], ["Si", 0.3379, 0.8354, 0.6381], ["O", 0.6646, 0.1212, 0.8664], ["O", 0.3576, 0.0584, 0.7014], ["O", 0.8742, 0.5406, 0.8542]]}, "definitions": "The barrier for holes is the channel's valence edge less the insulator's, and that for electrons is the insulator's conduction edge less the channel's. By our own rule, the glass's valence edge passes over one filled level for every 20 anions, which in oxides usually puts it 0.2 to 0.7 eV under the highest, and with nitrogen can put it further. Its conduction edge passes over up to as many empty levels that are spread over fewer than ten atoms.", "run_times": ["r²SCAN and HSE06 on the channel's crystal (8 atoms): 8 s on 16 vCPUs (Intel Xeon).", "melt, quench and vibrations of the glass with PET-MAD, 6 runs (109 atoms): 1,923 to 4,652 s each on 4 vCPUs (AMD EPYC).", "r²SCAN relaxation of the glass in the DFT code, 6 runs (109 atoms): 134 to 422 s each on 16 vCPUs (AMD EPYC, Intel Xeon).", "levels of the glass in the DFT code, once with HSE06 and twice with dielectric-dependent PBE0, 6 runs (109 atoms): 212 to 875 s each on 16 vCPUs (AMD EPYC, Intel Xeon).", "melt and quench of the insulator on the channel with PET-MAD, 10 runs (288 atoms): 916 to 1,949 s each on 16 vCPUs (AMD EPYC, Intel Xeon).", "r²SCAN relaxation of the stack in the DFT code, 10 runs (384 atoms): 210 to 417 s each on 16 vCPUs (AMD EPYC, Intel Xeon)."]}